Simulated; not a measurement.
{"formula": "Ba8Pd2PtIn", "space_group": "P2/m", "property": "plasma frequency and Fermi velocity", "method": {"name": "r²SCAN", "program": "The DFT code and BoltzTraP2 26.3.1", "known_error": "In our tests on 28 metals, its plasma frequencies missed the measured ones by 13% in the median and were mostly too high, most of all in the magnets Fe and FeSn, at 1.7 and 2.6 times the measured."}, "notes": ["BoltzTraP2 interpolated the bands from 287 irreducible k-points. The sums over the Fermi surface are at 300 K, without spin–orbit coupling. The plasma frequency is Drude's, unscreened. All electrons are taken to have one mean free path λ, which isn't calculated. Correlations that make electrons heavier are left out."], "values": {"plasma_frequency_eV": 1.74, "rms_fermi_velocity_1e5_m_per_s": 3.09, "resistivity_times_mean_free_path_1e-16_ohm_m2": 53.1, "lowest_plasma_frequency_eV": 1.5, "highest_plasma_frequency_eV": 1.86, "resistivity_times_mean_free_path_along_best_axis_1e-16_ohm_m2": 47.5, "resistivity_times_mean_free_path_along_worst_axis_1e-16_ohm_m2": 67.4}, "structure": {"cell": {"a": 7.646, "b": 9.844, "c": 7.69, "beta": 91.43}, "sites": [["Ba", "2m", 0.2116, 0, 0.8061], ["Ba", "2n", 0.1952, 0.5, 0.8265], ["Ba", "4o", 0.2872, 0.2253, 0.307], ["Pd", "2i", 0, 0.2438, 0], ["Pt", "1g", 0.5, 0, 0.5], ["In", "1h", 0.5, 0.5, 0.5]], "relaxed_in": "r²SCAN", "starting_structure": "a calculated one from the Alexandria database"}, "ground_state": {"method": "r²SCAN", "program": "dft", "energy_above_hull_meV_per_atom": 69, "magnetic_order": "none"}, "notes_on_the_results": {"notes": ["The plasma frequency is 1.86 eV at 6° from [10−1], 1.83 along b and 1.50 at 6° from [101], with a root mean square of 1.74. On their own k-mesh, these sums have 0.58 states per eV and atom at the Fermi level.", "The resistivity times λ is 47.5 × 10⁻¹⁶ Ω m² along b, 48.4 at 10° from [10−1] and 67.4 at 10° from [101], with a harmonic mean of 53.1."]}, "run_times": {"this_property": ["r²SCAN single point with band energies, 5 runs (12 atoms, 90 k-points): from 19 s (bands at 48 k-points) to 49 s (bands at 320 k-points) on 16 vCPUs (AMD EPYC), summing to 2.9 min.", "BoltzTraP2, band interpolation and Boltzmann transport, 3 runs (12 atoms): from 3 s (7 bands, 48 irreducible k-points) to 3 s (6 bands, 287 irreducible k-points) on 4 vCPUs (AMD EPYC), summing to 9 s.", "Together these used 46 vCPU-minutes."]}}